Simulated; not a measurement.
{"formula": "Na2S2", "space_group": "P6_3/mmc", "property": "relaxed structure and ground state", "method": {"name": "PBE0", "program": "dft", "in_general": "The crystal is relaxed with density functional theory in a plane-wave PAW code, using PBE0, a hybrid functional with a quarter of exact exchange, with spin. DFT starts from a learned potential's guess (PET-MAD or PET-OMat) where that lies near the starting structure, and from the starting structure too where the guess goes far. A few collinear magnetic orders are tried wherever a moment survives, and the relaxation keeps the starting symmetry unless such an order lowers it. All this is at 0 K, for perfectly ordered crystals, without zero-point energy, spin–orbit coupling, a Hubbard U or long-range dispersion forces. Here r²SCAN relaxes each crystal first and searches its magnetic orders. PBE0 then relaxes it again on a coarser k-mesh, and its energy is corrected to the usual mesh by the change that r²SCAN shows between the two. In HSE06, where we tested it, that leaves an error of about 2 meV per atom in an insulator, and up to 20 in a metal. Where both functionals give a crystal no moments and a gap of over 0.15 eV, and r²SCAN shows that the coarser mesh displaces its structure, that is corrected in the same way.", "caveats": ["This is β-Na₂S₂, one of its two hexagonal forms."]}, "notes": ["Its formula, as written here, counts as 2 formula units."], "values": {"volume_Å3_per_atom": 22.29, "density_g_per_cm3": 2.05, "formation_energy_eV_per_atom": -0.935, "band_gap_eV": 3.08, "least_direct_gap_eV": 3.08, "magnetic_order": "none"}, "structure": {"cell": {"a": 4.477, "c": 10.273}, "sites": [["Na", "2a", 0, 0, 0], ["Na", "2c", "1/3", "2/3", 0.25], ["S", "4f", "1/3", "2/3", 0.6457]], "relaxed_in": "PBE0", "starting_structure": "a calculated one from the Materials Project", "before_relaxation": {"space_group": "P6_3/mmc", "cell": {"a": 4.452, "c": 10.176}, "sites": [["Na", "2a", 0, 0, 0], ["Na", "2c", "1/3", "2/3", 0.25], ["S", "4f", "1/3", "2/3", 0.6442]]}}, "notes_on_the_results": {"notes": ["Relaxed Na₂S₂ (its formula unit is taken as NaS): space group P6_3/mmc, 8 atoms in the primitive cell, 22.29 Å³ per atom, 2.05 g/cm³", "Neighbours: Na1 has 6 S at 2.99 Å [NaS₆ octahedron, angles 83 to 97°]. Na2 has 6 S at 2.80 Å. S has 1 S at 2.14 Å and 6 Na (3 at 2.80 and 3 at 2.99 Å). The shortest Na–Na distance is 3.64 Å.", "Formation energy: −0.935 eV per atom, from bcc Na (space group Im-3m) and orthorhombic S₈ (space group Fddd).", "Magnetism: no moments.", "r²SCAN had relaxed the crystal to 21.96 Å³ per atom.", "Band gap (PBE0): 3.08 eV, direct, at Γ. On this structure r²SCAN's gap is 1.65 eV, and direct."]}, "run_times": {"this_calculation": ["r²SCAN single point, 4 runs (8 atoms): from 4 s (75 k-points, spin-polarised) to 14 s (324 k-points) on 4 vCPUs, summing to 35 s.", "r²SCAN relaxation (8 atoms, 75 k-points, 5 steps): 14 s on 4 vCPUs (Intel Xeon).", "PBE0 relaxation (8 atoms, 50 k-points, 5 steps): 25 s on 16 vCPUs (Intel Xeon).", "r²SCAN single point with band energies, 2 runs (8 atoms, 75 k-points): 3 s (bands at 3 k-points) and 12 s (bands at 45 k-points) on 4 vCPUs.", "PBE0 single point (8 atoms, 75 k-points): 10 s on 16 vCPUs (AMD EPYC).", "Together these used 14 vCPU-minutes."]}}